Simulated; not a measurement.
{"formula": "AgCuGa2O4", "space_group": "P-6m2", "property": "point defect", "of": {"defect": "Sr on Ag's site"}, "method": {"name": "r²SCAN supercell at one k-point, searched from several starting structures in PBEsol, corrected for its size, and set against HSE06's band edges", "program": "VASP 6.6.1, with our DFT code for the band edges and the permittivity, and pydefect 0.10.1 for the correction"}, "notes": ["Charges from +1 to −1 were calculated, in a supercell of 96 atoms whose images lie 10.3 Å apart. There, at one mean-value k-point, away from Γ, VASP relaxed ten defect structures with PBEsol, and then, with r²SCAN, the best at each charge that the defect held. A relaxation stops, often at its first step in the second functional, once it is predicted to gain under 4 meV more in the first or 8 meV in the second, and that gain is counted. One that runs out of steps may have up to 50 meV left. The size correction (after Kumagai and Oba) uses a static permittivity of 7.6 to 11.6 by axis.", "O₂ is taken as no richer than at 1000 K and 1 bar, and all else is at 0 K.", "Only the nearest neighbours are listed, so longer bonds may be left out.", "The remaining notes are on the crystal's structure and ground state.", "r²SCAN binds monovalent Cu in oxides too weakly against divalent Cu and the metal, by about 0.1 eV for each Cu atom in our test against measurement. So it makes Cu₂O unstable against CuO and Cu, though the real one is stable.", "r²SCAN puts Cu's and Ag's filled d levels too high, so such a compound's gap is typically 0.8 to 1.5 eV too narrow, and can close."], "caution": "Some of these results are doubtful; see the notes after them.", "structure": {"cell": {"a": 2.976, "c": 11.924}, "sites": [["Ag", "1a", 0, 0, 0], ["Cu", "1d", "1/3", "2/3", 0.5], ["Ga", "2i", "2/3", "1/3", 0.2605], ["O", "2g", 0, 0, 0.1763], ["O", "2h", "1/3", "2/3", 0.3449]], "relaxed_in": "r²SCAN", "starting_structure": "a calculated one from the Open Quantum Materials Database"}, "values": {"host_band_gap_eV": 1.64, "stable_charges": [1, 0], "transition_levels": [{"charges": "+1/0", "above_valence_band_eV": 1.58, "below_conduction_band_eV": 0.06, "kind": "shallow donor"}], "formation_energy_with_fermi_level_at_valence_band_top_eV": {"+1": 2.09, "0": 3.67}, "formation_energy_with_fermi_level_in_mid_gap_eV": 2.92, "growth_for_these_energies": {"favours_the_defect": "most", "chemical_potentials_from_elements_at_0_K_eV": {"Sr": -5.44, "Ag": 0.0}, "in_equilibrium_with": ["the phases into which the crystal would decompose, in its place", "elemental Ag", "solid CuO from the Materials Project", "solid Ga₂O₃ from the Materials Project", "solid CuGaO₂ from the Materials Project", "solid SrGa₁₂O₁₉ from the Materials Project"]}}, "ground_state": {"method": "r²SCAN", "program": "our DFT code", "energy_above_hull_meV_per_atom": 31, "magnetic_order": "none"}, "notes_on_the_results": {"notes": ["Aligned by the mean electrostatic potential, HSE06's valence-band top lies 0.78 eV below r²SCAN's, and its conduction-band bottom 0.23 eV above r²SCAN's, whose gap is 0.64 eV with the supercell's settings. Unless it is said below, a deep level stays put while those edges move, so its depth changes by that edge's shift.", "The level (+1/0) is shallow: no deeper state of its electron was found by a search that began in PBEsol, and a hydrogen-like model with a calculated band mass of 0.47 free-electron masses binds it by roughly 0.063 eV.", "At a charge of +1, it has 2 O at 2.27 Å, where Ag had 2 O at 2.10 Å.", "These energies put the crystal 31 meV per atom above its competing phases of other formulas, so it is taken as level with them, which narrows the chemical potentials' range or fixes them.", "At a charge of −1 the extra electrons spread widely from each of the search's usual starting structures that settled in PBEsol, whose conduction band lies too low. So four distorted starting structures were relaxed again at a k-point where that band lies 0.70 eV higher. None gave a settled structure with those electrons localised in the gap. A DX centre isn't ruled out."], "on_the_method": {"known_error": "Twenty donors' levels were 0.15 eV from measured ones on average, but the seven deeper than 0.1 eV were 0.4 off and the worst 1.4; formation energies were 0.5 eV off for Schottky and Frenkel pairs, nearly all in halides, and a like calculation of neutral oxygen vacancies was 0.8 eV off."}}, "run_times": {"this_property": ["Our DFT code, r²SCAN single point (8 atoms, 128 k-points): 8 s on 4 vCPUs (AMD EPYC).", "Our DFT code, HSE06 single point with band energies (8 atoms, 243 k-points, bands at 4 k-points): 70 s on 16 vCPUs (AMD EPYC).", "Our DFT code, r²SCAN single point with band energies (8 atoms, 300 k-points, bands at 4 k-points): 6 s on 4 vCPUs (AMD EPYC).", "Our DFT code, r²SCAN DFPT Γ-point phonons, permittivity and Born charges with their ground state (8 atoms, 363 k-points, further k-points of its own for the field's response): 34 s on 16 vCPUs (AMD EPYC).", "pydefect, finite-size charge corrections, 9 runs: 2 to 3 s each on 4 vCPUs (AMD EPYC), summing to 25 s.", "Its runs, timed or not, include those on the perfect crystal, and any on an element, but not those behind its hull of competing phases."]}}